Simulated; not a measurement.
{"formula": "EuSn(PO4)2", "space_group": "C2/m", "property": "magnetic ground state among collinear orders", "method": {"name": "r²SCAN", "program": "dft", "known_error": "On compounds whose moments are Eu's in our tests, it told rightly whether a magnet has a net moment or is an antiferromagnet in 40 of 65, gave a net moment to 25 of the 51 antiferromagnets, and gave moments to all 6 that have no magnetic order. Its competing phases and elements may have used any of our builds. Put on one zero, their energies agreed within 0.13 meV per atom in nine of ten, but about one magnetic run in fifty ended in another state."}, "notes": ["The moments are spins alone, and a site's is that within a sphere whose radius is about 0.4 of its atom's shortest bond.", "The values with spin–orbit coupling rest on a further run, with no atom moved and the spins started along c. All the others leave it out.", "r²SCAN can make the volume of a compound of divalent Eu 5% too small.", "r²SCAN can choose the wrong magnetic order in a metal."], "caution": "Some of these results are doubtful; see the notes after them.", "structure": {"cell": {"a": 8.071, "b": 5.261, "c": 7.534, "beta": 93.47}, "sites": [["Eu", "2a", 0, 0, 0], ["Sn", "2c", 0, 0, 0.5], ["P", "4i", 0.3686, 0, 0.7193], ["O", "4i", 0.2458, 0, 0.5565], ["O", "4i", 0.2992, 0, 0.9003], ["O", "8j", 0.0203, 0.259, 0.2966]], "relaxed_in": "r²SCAN", "starting_structure": "a calculated one, made by putting other elements into a structure from the Materials Project or the Crystallography Open Database and relaxing it with the learned potential PET-OMat"}, "values": {"magnetic_order": "ferromagnetic", "kind_of_order_is_decided_in_this_method": false, "net_moment_μB_per_formula_unit": 7.0, "magnetisation_T": 0.51, "site_moments_μB": {"Eu": 6.8}, "spin_polarisation_at_fermi_level_percent": null, "with_spin_orbit": {"sizes_of_spin_moments_μB": {"Eu": 6.76}, "net_spin_moment_μB_per_formula_unit": 6.96}, "without_it_on_the_same_k_points": {"sizes_of_spin_moments_μB": {"Eu": 6.8}, "net_spin_moment_μB_per_formula_unit": 6.99}, "list_of_orders": [{"order": "parallel spins", "energy_meV_per_magnetic_atom": 0}, {"order": "spins opposed in none of the Eu–Eu pairs at 4.82 Å and all at 7.53 Å", "energy_meV_per_magnetic_atom": 0.2}, {"order": "spins opposed in half of the Eu–Eu pairs at 4.82 Å and none at 7.53 Å", "energy_meV_per_magnetic_atom": 0.4}, {"order": "spins opposed in half of the Eu–Eu pairs at 4.82 Å and all at 7.53 Å", "energy_meV_per_magnetic_atom": 0.4}, {"order": "spins opposed in all of the Eu–Eu pairs at 4.82 Å and all at 7.53 Å", "energy_meV_per_magnetic_atom": 0.6}]}, "ground_state": {"method": "r²SCAN", "program": "dft", "energy_above_hull_meV_per_atom": 16}, "notes_on_the_results": {"notes": ["By their coarse meshes of k-points, the list's energies can be several meV off.", "Another structure of this formula, one built by analogy with a form of SrSnP₂O₈, in space group C2/c, lies 6 meV per atom below the crystal.", "Going by its formulas, the lowest mixture of competing phases holds more trivalent Eu than the crystal does. r²SCAN binds that ion too weakly, and so puts the crystal too low against that mixture.", "The magnetic order is undecided, since the lowest states are too close to rank with confidence. One of them has opposed spins and no net moment, and the values are for another.", "This is the lowest state found from six collinear starts. The list's distances and energies, per Eu, are from rougher runs with fewer k-points, on the structure relaxed from parallel spins. With the full k-points, and relaxed only where that promised a gain, the best other state lies 0.3 meV per Eu higher. The list leaves out further states, from +0.6 up.", "r²SCAN puts europium's filled 4f states too high, which often closes a gap, and then makes its magnetic order and spin polarisation unreliable. In that functional the crystal's electrons nearly fill whole bands, so the real one may well be a semiconductor.", "No value is given for the spin polarisation at the Fermi level, since the states vary too steeply with energy there for an average to describe them."]}}